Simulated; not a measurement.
{"formula": "V12CrAl3", "space_group": "Pmmm", "property": "electric field gradients and quadrupole couplings", "method": {"name": "r²SCAN", "program": "dft", "known_error": "In our tests on 74 crystals, none a known magnet or with a U, 83 quadrupole couplings lay typically 10% from the measured ones, but small ones can be far off, and in four salts with nearly degenerate d orbitals Fe's Mössbauer splittings were mostly 1.6 to 3 times too large."}, "notes": ["The gradients are for atoms at rest. Vzz is the tensor's principal value of largest size. A coupling is the size of eQVzz/h, for the isotope's tabulated quadrupole moment Q (Stone, IAEA, INDC(NDS)-0833, 2021). A site's number counts its element's sites in the structure's order.", "The gradients are those of the magnetic state, whose order, uneven filling of the orbitals or slight distortion can give a site a gradient or an asymmetry that the structure's symmetry forbids. Where it makes a site's atoms differ, the largest is given. An NQR line leaves out the hyperfine field of that order, which would split it.", "The remaining notes are on the crystal's structure and ground state.", "r²SCAN puts the magnetic metals Cr, Fe and Co too low in energy beside many of their compounds, so one that has been made can seem unstable, most of all where that element is among its competing phases.", "r²SCAN can give a metal moments that are too large, or that the real one lacks, and can choose the wrong order."], "caution": "Some of these results are doubtful; see the notes after them.", "structure": {"cell": {"a": 4.774, "b": 4.784, "c": 9.491}, "sites": [["V", "2i", 0.2567, 0, 0], ["V", "2j", 0.2545, 0, 0.5], ["V", "2r", 0, 0.5, 0.1218], ["V", "2r", 0, 0.5, 0.3767], ["V", "4v", 0.5, 0.2555, 0.2448], ["Cr", "1f", 0.5, 0.5, 0], ["Al", "1h", 0.5, 0.5, 0.5], ["Al", "2q", 0, 0, 0.25]], "relaxed_in": "r²SCAN", "starting_structure": "a calculated one from the Alexandria database"}, "values": {"sites": {"V1": {"Vzz_1e21_V_per_m2": 3.35, "asymmetry": 0.71, "isotope": "51V", "quadrupole_coupling_size_MHz": 4.22, "highest_NQR_line_MHz": 0.856}, "V2": {"Vzz_1e21_V_per_m2": 4.31, "asymmetry": 0.16, "isotope": "51V", "quadrupole_coupling_size_MHz": 5.42, "highest_NQR_line_MHz": 1.16}, "V3": {"Vzz_1e21_V_per_m2": 5.44, "asymmetry": 0.55, "isotope": "51V", "quadrupole_coupling_size_MHz": 6.84, "highest_NQR_line_MHz": 1.42}, "V4": {"Vzz_1e21_V_per_m2": 4.31, "asymmetry": 0.03, "isotope": "51V", "quadrupole_coupling_size_MHz": 5.42, "highest_NQR_line_MHz": 1.16}, "V5": {"Vzz_1e21_V_per_m2": 3.91, "asymmetry": 0.44, "isotope": "51V", "quadrupole_coupling_size_MHz": 4.91, "highest_NQR_line_MHz": 1.03}, "Cr": {"Vzz_1e21_V_per_m2": -0.69, "asymmetry": 0.41, "isotope": "53Cr", "quadrupole_coupling_size_MHz": 2.49, "highest_NQR_line_MHz": 1.28}, "Al1": {"Vzz_1e21_V_per_m2": 0.13, "asymmetry": 0.94, "Vzz_axis": "along c", "isotope": "27Al", "quadrupole_coupling_size_MHz": 0.452, "highest_NQR_line_MHz": 0.121}, "Al2": {"Vzz_1e21_V_per_m2": -0.11, "asymmetry": 0.65, "Vzz_axis": "along c", "isotope": "27Al", "quadrupole_coupling_size_MHz": 0.395, "highest_NQR_line_MHz": 0.111}}}, "ground_state": {"method": "r²SCAN", "program": "dft", "energy_above_hull_meV_per_atom": 78, "magnetic_order": "ferrimagnetic"}, "notes_on_the_results": {"notes": ["By Löwdin's projections, Al1's p orbital along the axis of Vzz holds 0.95 electrons, and the two across it 0.94 each on average; Al2's p orbital along the axis of Vzz holds 0.94 electrons, and the two across it 0.94 each on average. These counts move charge from anions to cations, so they compare only between sites with like neighbours, and to about 0.03 electron. In our tests an imbalance of under 0.2 electron followed the gradient poorly.", "At V1, V2, V3, V4, V5 and Cr, a coarser mesh of k-points may change the gradient by up to a quarter, or by 0.04 × 10²¹ V/m² where it is small.", "Where the asymmetry is near 1, Vzz's sign and axis say little."]}, "run_times": {"this_property": ["r²SCAN single point with electric field gradients, 2 runs (16 atoms, spin-polarised): 95 s (448 k-points) and 2.6 min (900 k-points) on 16 vCPUs (AMD EPYC).", "r²SCAN single point (16 atoms, 432 k-points, spin-polarised): 1.9 min on 16 vCPUs (AMD EPYC).", "Together these used 98 vCPU-minutes."]}}